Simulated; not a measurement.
{"step": "HCOOH* → COOH* + H*", "covered_by": "CH2CHCH2*, 3 in the cell, or 3.0 a nm²", "face": "Rh(111)", "about": "Part of a network of reactions for the thermal atomic layer deposition of Rh on itself. The slab was cut from the crystal at rev-vdW-DF2's lattice (a = 3.811 Å), and is 6.6 Å thick, with its lowest 50% of atoms held. In rev-vdW-DF2's tests of this slab with Cl, CO and an adatom, a finer k-mesh than the energies' moved an energy of adsorption by up to 0.01 eV (0.6%), a wider cell (where the site was the same) by 0.04 eV (2.1%), and more held layers by 0.06 eV (3.0%), where the percentages are of those energies' mean size. The clean slab has no moment in rev-vdW-DF2, but r²SCAN+rVV10 has a magnetic state that is 3 meV an atom lower, which isn't used.", "method": "Plane-wave PAW DFT in our DFT code. rev-vdW-DF2 made the structures and vibrations, from starts that learned potentials proposed, and r²SCAN+rVV10, optB88-vdW and RPBE are single points on those structures. optB88-vdW is close kin to rev-vdW-DF2, so their agreement shows little. RPBE has no dispersion, so it binds large fragments too weakly, to the slab and to each other. A star marks what is adsorbed. Energies are electronic, with no zero-point energy unless they say so. PET-MAD ran with D3 dispersion. The slab is Rh64, with its lowest 32 atoms held, in a cell of 1.01 nm² by 22.5 Å, with a dipole correction. Its k-mesh is 2×2 shifted for structures and 3×3 shifted for energies, which are extrapolated from a Gaussian smearing of 0.2 eV. Each energy had a search for lower electronic states. rev-vdW-DF2's also tested for a magnet, and the other methods have spin only where it found one. In a bond or a structure the slab's atoms are marked (s) and the layer's (l), and z is from the slab's highest atom under the layer alone. Atoms count as bonded within 1.22 times the sum of their covalent radii plus 0.1 Å, and hollows of different stacking aren't told apart. Wavenumbers are with the slab held still, so by the reduced mass the stretch of a bond to one of its atoms is too low, by up to about half where that atom is much the lighter. The layer is held still too, so the stretch of a heavy atom's bond to one of its light atoms can be several times too low. The layer's copies are spectators, and whatever the equation names is added to them. Every structure has that same count, which stay whole on the slab but are arranged anew, and its energy is taken against the layer alone, as its own search arranged it, which needn't be the lowest way. What is added can squeeze the spectators into the rest of a small cell, which can cost more than on a wide face at this coverage. Only a metal atom that is added, bare or in a complex, may bond to spectators, and not if one of its ligands is their like. Any other bond to one counts as another species, and so as another step. Whether such a layer would form, or last at a process's temperature, isn't tested here. Each reactant and product is at its lowest found, in a cell of its own with the whole layer.", "the_layer_alone_in_rev-vdW-DF2": {"copies_by_their_bonds": {"C to 1 Rh (×3)": 3}}, "search": "The learned potential PET-MAD began 18 scans and 40 guesses with the bonds half made, tried tops in 80 further arrangements of the spectators, and refined the lowest. DFT tried 3 of its lowest paths, and a lower one may exist. Moves between sites, of the spectators too, are taken to be faster than the step.", "known_errors": ["Against 15 barriers of small molecules on Ru, Rh, Ir and NiAl, derived from measurements (three are those of functionals that match molecular beams, one of them RPBE), the mean absolute error was 0.41 eV (46% of the mean size) in rev-vdW-DF2, 0.50 (55%) in r²SCAN+rVV10, 0.35 (39%) in optB88-vdW and 0.16 (18%) in RPBE. On average rev-vdW-DF2 put the 7 from the gas 0.56 eV (77%) too low, the 5 splittings on the surface 0.29 eV (31%) too low and the 3 recombinations 0.28 eV (22%) too high. In rev-vdW-DF2, 29 differences between them of over 0.2 eV (0.87 on average) were 58% off, and 86% had the right sign. So rev-vdW-DF2 missed our pass mark (0.2 eV and 25%, with differences under 50% off and 85% right in sign). RPBE met it. Trends between faces are barely tested. No measured case had a halogen, a precursor or a large ligand, or was on Mo or a silicide.", "That check is of clean faces. Among spectators only two values were checked, water's binding among O on Ru and CO's barrier to burning among O on Rh (with 0.44 of a layer, against the measured 0.5), and the mean absolute error was 0.18 eV (20% of the mean size) in rev-vdW-DF2, 0.33 (37%) in r²SCAN+rVV10, 0.18 (21%) in optB88-vdW and 0.27 (30%) in RPBE. These are too few for a pass.", "A lower arrangement may exist. A fragment that is no step's reactant has seldom had such a start.", "Of 161 random states and tops on covered faces, a search twice as long from another seed found one lower by over 0.1 eV for 29 (18%), by 1.12 eV at most, and only a higher one for 25. It found one for 1 of the 2 that had none.", "In 14 random cases with no spin in the narrower cells, VASP's r²SCAN+rVV10 gave the saddles' heights over their two ends within 0.008 eV of this program's on average (1.0% of their mean size), and 0.04 eV at worst."], "outcome": "The top is a saddle that was converged on DFT's forces, with a negative curvature along its mode. DFT relaxations from its two sides gave the structures before and after it. Those could stop at 0.05 eV/Å, so either may be a shelf and no true minimum.", "top_above_the_reactants_eV": {"covered": {"rev-vdW-DF2": 0.35, "r²SCAN+rVV10": 0.27, "optB88-vdW": 0.4, "RPBE": 0.56, "range": "0.29 eV, 73% of their mean size (0.13 eV without RPBE)"}, "clean": {"rev-vdW-DF2": 0.46, "r²SCAN+rVV10": 0.41, "optB88-vdW": 0.49, "RPBE": 0.62}}, "top_above_the_free_molecule_eV": {"covered": {"rev-vdW-DF2": -0.27, "r²SCAN+rVV10": -0.56, "optB88-vdW": -0.28, "RPBE": 0.92, "range": "1.48 eV, 292% of their mean size (0.29 eV without RPBE)", "signs": "differ, but only by RPBE's"}, "clean": {"rev-vdW-DF2": -0.28, "r²SCAN+rVV10": -0.53, "optB88-vdW": -0.28, "RPBE": 0.53}}, "top_above_the_products_eV": {"covered": {"rev-vdW-DF2": 1.06, "r²SCAN+rVV10": 1.15, "optB88-vdW": 1.01, "RPBE": 1.06, "range": "0.14 eV, 13% of their mean size (0.14 eV without RPBE)"}, "clean": {"rev-vdW-DF2": 1.05, "r²SCAN+rVV10": 1.15, "optB88-vdW": 1.0, "RPBE": 1.03}}, "reaction_energy_eV": {"covered": {"rev-vdW-DF2": -0.71, "r²SCAN+rVV10": -0.89, "optB88-vdW": -0.61, "RPBE": -0.51, "range": "0.38 eV, 56% of their mean size (0.28 eV without RPBE)", "signs": "agree"}, "clean": {"rev-vdW-DF2": -0.59, "r²SCAN+rVV10": -0.75, "optB88-vdW": -0.5, "RPBE": -0.41}}, "rise_of_the_top_from_the_clean_face_eV": {"rev-vdW-DF2": 0.01, "r²SCAN+rVV10": -0.03, "optB88-vdW": 0.0, "RPBE": 0.38, "range": "0.41 eV, 390% of their mean size (0.04 eV without RPBE)", "signs": "too near zero to tell"}, "rates": {"about": "By transition-state theory, at kT/h over the highest in free energy of the top and the two sides, with no tunnelling, diffusion or count of equivalent paths. Where two fragments meet, a constant is per site, and is to be multiplied by both coverages. The adsorbate's atoms vibrate harmonically on a rigid slab, with imaginary modes and those under 50 cm⁻¹ raised to that, which understates the entropy of what is loosely bound. They leave out the layer's own vibrations and the entropy of its arrangements.", "°C": [200, 300, 400], "forward": {"rev-vdW-DF2_zero_point_change_to_the_top_eV": -0.06, "rev-vdW-DF2_prefactor_over_the_top_at_300_°C_per_s": "3.5e+12", "log10_rate_constant_per_s": {"rev-vdW-DF2": [9.4, 10.0, 10.4], "r²SCAN+rVV10": [10.2, 10.7, 11.0], "optB88-vdW": [8.9, 9.6, 10.0], "RPBE": [7.2, 8.1, 8.8], "range": [3.0, 2.6, 2.2], "range_without_RPBE": [1.3, 1.1, 1.0]}}, "backward": {"rev-vdW-DF2_zero_point_change_to_the_top_eV": 0.03, "rev-vdW-DF2_prefactor_over_the_top_at_300_°C_per_s": "1.6e+13", "log10_rate_constant_per_s": {"rev-vdW-DF2": [1.6, 3.6, 5.1], "r²SCAN+rVV10": [0.5, 2.8, 4.4], "optB88-vdW": [2.1, 4.1, 5.5], "RPBE": [1.5, 3.6, 5.0], "range": [1.6, 1.3, 1.1], "range_without_RPBE": [1.6, 1.3, 1.1]}}, "from_the_gas": {"about": "Of an ideal gas that is trapped at every collision, and then either leaves or takes this step, on 15 sites a nm². It assumes a free way to where the path begins, which may be a ready hole in the layer, so the real chance may be orders of magnitude lower.", "collisions_per_site_and_s_at_10_Pa": [12000.0, 11000.0, 10000.0], "log10_chance_per_collision_if_the_way_in_is_free": {"rev-vdW-DF2": [-0.8, -1.3, -1.6], "r²SCAN+rVV10": [0.0, 0.0, -0.1], "optB88-vdW": [-0.8, -1.2, -1.5], "RPBE": [-13.4, -11.7, -10.4], "range": [13.4, 11.7, 10.3], "range_without_RPBE": [0.8, 1.3, 1.5]}}}, "in_rev-vdW-DF2": {"apart": {"HCOOH*": "O to 1 Rh", "H*": "H to 3 Rh", "COOH*": "O to 1 Rh; C to 1 Rh"}, "along_the_path": {"before": {"eV_against_the_top_on_the_structures_mesh": -0.2, "parting_C2–H3_Å": 1.11, "bonded": "O to 1 Rh (×2); C to 1 Rh"}, "top": {"eV_against_the_top_on_the_structures_mesh": 0.0, "parting_C2–H3_Å": 1.17, "bonded": "O to 1 Rh; C to 1 Rh; H to 1 Rh"}, "after": {"eV_against_the_top_on_the_structures_mesh": -0.89, "parting_C2–H3_Å": 2.51, "bonded": "O to 1 Rh; C to 1 Rh; H to 3 Rh"}}, "at_the_top": {"bonds_to_the_slab_Å": {"O1–Rh(s)": [2.14], "C2–Rh(s)": [2.12], "H3–Rh(s)": [1.99]}, "own_bonds_Å": {"O1–C2": 1.28, "C2–H3": 1.17, "C2–O4": 1.37, "O4–H5": 0.98}, "bader_charge_e": -0.34, "bader_charges_e": {"O1": -1.07, "C2": 1.19, "H3": 0.05, "O4": -1.05, "H5": 0.56}, "work_function_eV": {"the_layer_alone": 4.13, "with_it": 4.34}, "wavenumbers_cm-1": "290i 65 91 156 208 272 423 617 729 1052 1107 1177 1379 2245 3549", "to_the_nearest_spectators_Å": ["O1–H(l) 2.30", "O1–H(l) 2.49", "O1–H(l) 3.11"], "structure_Å": "O1 0.00 0.00 1.90; C2 -0.74 1.04 1.86; H3 -0.23 2.09 1.81; O4 -1.85 1.01 2.66; H5 -2.37 1.83 2.48; Rh(s) 0.48 -0.40 -0.14; Rh(s) -0.88 1.93 -0.07; H(l) 1.09 -1.94 2.48; H(l) 2.42 -0.29 2.39; H(l) -1.81 -2.52 2.14"}}, "notes": ["On the clean face, the saddle's mode hardly changes the reacting C–H distance, so it's mainly another motion, such as a turn, a slide or an approach to the slab.", "In RPBE the reactant lies above the free molecule at this structure, so barriers and rates from that state mean little there."], "doubts": ["The barrier to getting through the layer from the gas has no estimate here, and may be what limits this step.", "Some of these results are doubtful; see the notes after them."], "notes_on_the_results": {"doubts": ["In rev-vdW-DF2 1 of 5 starts of HCOOH* on the clean face didn't stay as they were. The lowest of those became COOH* + H*, 0.43 eV below the given state, which may be short-lived."]}, "run_times": ["a search for a fragment's layers with the learned potential PET-MAD (136 atoms): 3,012 s on 16 vCPUs (AMD EPYC).", "anneals by molecular dynamics, and relaxations with a learned potential, and not DFT (88 atoms): 107 s on one shared H100.", "relaxations with a learned potential, and not DFT (88 atoms): 1 s on one shared H100.", "rev-vdW-DF2 relaxation of a slab in our DFT code, 5 runs (88 atoms): 64 to 105 s each on 16 vCPUs (AMD EPYC).", "rev-vdW-DF2 single point on a slab in our DFT code, with a search for lower electronic states, 4 runs (88 to 93 atoms): 24 to 517 s each on 16 vCPUs (AMD EPYC).", "a search for a fragment's poses with the learned potential PET-MAD (69 atoms): 564 s on 16 vCPUs (AMD EPYC).", "a search for a step's saddles with the learned potential PET-MAD, 2 runs (69 to 93 atoms): 1,164 to 2,601 s each on 16 vCPUs (AMD EPYC, Intel Xeon).", "a search for a fragment's poses among spectators with the learned potential PET-MAD (93 atoms): 497 s on 16 vCPUs (AMD EPYC).", "rev-vdW-DF2 search for a saddle and its ends in our DFT code, with the learned potential PET-MAD choosing the steps (93 atoms): 1,888 s on 16 vCPUs (Intel Xeon).", "r²SCAN+rVV10 single point on a slab in our DFT code, with a search for lower electronic states, 2 runs (88 to 93 atoms): 127 to 243 s each on 16 vCPUs (AMD EPYC, Intel Xeon).", "optB88-vdW single point on a slab in our DFT code, with a search for lower electronic states, 2 runs (88 to 93 atoms): 56 to 74 s each on 16 vCPUs (AMD EPYC).", "RPBE single point on a slab in our DFT code, with a search for lower electronic states, 2 runs (88 to 93 atoms): 41 to 76 s each on 16 vCPUs (AMD EPYC, Intel Xeon).", "rev-vdW-DF2 force constants of an adsorbate by finite differences in our DFT code (93 atoms): 859 s on 16 vCPUs (Intel Xeon)."]}